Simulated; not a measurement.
{"formula": "HgFePuO6", "space_group": "P-31c", "property": "relaxed structure and formation energy", "method": {"name": "r²SCAN+U (U = 2.5 eV on Fe and 1 eV on Pu)", "program": "dft", "known_error": "On 18 oxides and halides of Np and Pu in our tests, each left out of the fit of its elements' energies, it missed measured formation enthalpies by 0.04 eV per atom on average, but, partly against estimated enthalpies, it put some halides 0.05 to 0.27 too low."}, "notes": ["A learned potential took the relaxation's first steps, and DFT finished it. No distortion of lower symmetry was looked for, except any that an order of spins or orbitals brings, so the crystal may be unstable against one.", "The values with spin–orbit coupling rest on a further run, with no atom moved and the spins started along c. All the others leave it out.", "The hull is built from a list of measured and predicted phases of these elements, in the same method. Most of those were relaxed by a learned potential and then loosely by DFT, which in a few left the potential's cell as it was.", "The energies of the metals with a U, and of O₂, F₂ and Cl₂, each have a shift that is fitted to measured formation enthalpies.", "The density takes Pu's mass number as 244.", "Our list of phases has no other structure of this formula, so none was compared.", "The moments on plutonium are the spins alone, without the orbital moment, which opposes the spin and is usually as large or larger. The real moments on plutonium, and their order, may be quite different, or they may vanish.", "Plutonium has no stable isotope, so this crystal is radioactive.", "The formation energy isn't corrected for spin–orbit coupling.", "In our tests on oxides, the gap in r²SCAN with a U missed measured ones by 0.5 eV on average, and was about as often too wide as too narrow.", "r²SCAN+U can choose the wrong magnetic order, or give one to a crystal that really has none."], "caution": "Some of these results are doubtful; see the notes after them.", "structure": {"cell": {"a": 5.331, "c": 9.709}, "sites": [["Hg", "2b", 0, 0, 0], ["Fe", "2c", "1/3", "2/3", 0.25], ["Pu", "2d", "2/3", "1/3", 0.25], ["O", "12i", 0.0025, 0.3629, 0.6399]], "relaxed_in": "r²SCAN+U (U = 2.5 eV on Fe and 1 eV on Pu)", "before_relaxation": {"source": "a calculated one from the Alexandria database", "space_group": "P-31c", "cell": {"a": 5.381, "c": 9.907}, "sites": [["Hg", "2b", 0, 0, 0], ["Fe", "2c", "1/3", "2/3", 0.25], ["Pu", "2d", "2/3", "1/3", 0.25], ["O", "12i", 0.0029, 0.3637, 0.641]]}}, "values": {"formation_energy_eV_per_atom": -1.593, "energy_above_hull_meV_per_atom": 191, "band_gap_eV": 1.08, "gap_is_direct": false, "least_direct_gap_eV": 1.14, "density_g_per_cm3": 8.29, "volume_Å3_per_atom": 13.27, "magnetic_order": "ferromagnetic", "kind_of_order_is_decided_in_this_method": true, "net_moment_μB_per_formula_unit": 6.0, "band_gap_with_spin_orbit_eV": 1.04, "dimensions_of_bonding": 3, "is_polar": false, "nearest_neighbours_Å": {"Pu–O": 2.0, "Fe–O": 2.02, "Hg–O": 2.36}, "neighbours": {"Hg": "6 O at 2.36 Å [HgO₆ octahedron]", "Fe": "6 O at 2.02 Å [FeO₆ octahedron, angles 80 to 95°]", "Pu": "6 O at 2.00 Å [PuO₆ octahedron, angles 81 to 94°]", "O": "1 Pu at 2.00 Å, 1 Fe at 2.02 Å and 1 Hg at 2.36 Å"}, "shortest_distances_of_other_pairs_Å": {"Fe–Pu": 3.08, "Hg–Fe": 3.92, "Hg–Pu": 3.92}, "lowest_mixture_of_other_formulas": [{"formula": "PuO2", "space_group": "Fm-3m", "share_of_atoms": 0.333, "formation_energy_eV_per_atom": -3.613, "structure_is_from": "the Materials Project"}, {"formula": "Fe2O3", "space_group": "R-3c", "share_of_atoms": 0.278, "formation_energy_eV_per_atom": -1.703, "structure_is_from": "the Materials Project"}, {"formula": "HgO", "space_group": "Pnma", "share_of_atoms": 0.222, "formation_energy_eV_per_atom": -0.477, "structure_is_from": "the Materials Project"}, {"formula": "O2", "share_of_atoms": 0.167}], "energy_above_that_mixture_meV_per_atom": 191}, "notes_on_the_results": {"notes": ["Through its 6 O, Hg shares corners with 6 Fe and 6 Pu. Through its 6 O, Fe shares edges with 3 Pu, and corners with 6 Hg. Through its 6 O, Pu shares edges with 3 Fe, and corners with 6 Hg.", "The formation energy is relative to solid Hg, Fe's fitted energy, Pu's fitted energy and O₂'s fitted energy.", "Occupations of the d and f shells' natural orbitals, out of 1 for each spin, with U = 2.5 eV on Fe and 1 eV on Pu: Fe, majority 1.00 × 2, 0.99, 0.98 × 2 and minority 0.26 × 2, 0.11 × 2, 0.08; Pu, majority 0.99, 0.52 × 2, 0.50, 0.25 × 2, 0.24 and minority 0.37, 0.34 × 2, 0.18 × 2, 0.17, 0.02. These 5f orbitals are found without spin–orbit coupling, which would mix them, so the real states are combinations of them.", "The electrons with a U may settle in several states, and this is the lowest that a search found in this cell.", "The band gap is indirect, from a point near k = (0.44, −0.22, 0.29) to Γ. Both edges of the gap belong to the majority spin. The least direct gap within one spin lies at Γ. Here k is in the reciprocal axes of the conventional cell."]}, "run_times": {"relaxation_and_ground_state": ["The learned potential PET-OMat, first guess at the structure, which DFT may not use (18 atoms): 13 s on 4 vCPUs (AMD EPYC).", "r²SCAN+U single point, 13 runs: from 19 s (18 atoms, 32 k-points, light settings) to 58 s (36 atoms, 16 k-points, spin-polarised, light settings) on 4 vCPUs (Intel Xeon), summing to 7.9 min.", "r²SCAN+U single point, 9 runs (spin-polarised): from 13 s (36 atoms, 16 k-points, light settings) to 61 s (36 atoms, 98 k-points) on 16 vCPUs, summing to 4.8 min.", "r²SCAN+U search for the lowest filling of the orbitals, 2 runs (18 atoms, 12 k-points, spin-polarised, light settings): 14 s to 8.4 min each on 4 vCPUs (Intel Xeon).", "r²SCAN+U relaxation (18 atoms, 108 k-points, spin-polarised, 6 steps): 1.7 min on 16 vCPUs (Intel Xeon).", "r²SCAN+U single point with band energies, 3 runs (18 atoms, 196 k-points, spin-polarised): from 23 s (bands at 53 k-points) to 61 s (bands at 12 k-points) on 16 vCPUs, summing to 2.1 min.", "r²SCAN+U single point with band energies (18 atoms, 32 k-points, bands at 13 k-points, spin-polarised): 44 s on 4 vCPUs (Intel Xeon).", "r²SCAN+U+SOC single point with band energies (18 atoms, 32 k-points, bands at 13 k-points): 89 s on 16 vCPUs (Intel Xeon).", "Together these used 3.9 vCPU-hours."]}}